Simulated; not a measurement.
{"formula": "CoNi2", "space_group": "C2/m", "property": "relaxed structure and formation energy", "method": {"name": "r²SCAN", "program": "dft", "known_error": "On magnetic metals in our tests, it missed measured formation enthalpies by 0.08 eV per atom and volumes by 2% on average. Its competing phases and elements may have used any of our builds. Put on one zero, their energies agreed within 0.13 meV per atom in nine of ten, but about one magnetic run in fifty ended in another state."}, "notes": ["A learned potential took the relaxation's first steps, and DFT finished it. No distortion of lower symmetry was looked for, except any that an order of spins or orbitals brings, so the crystal may be unstable against one.", "The hull is built from a list of measured and predicted phases of these elements, in the same method. Most of those were relaxed by a learned potential and then loosely by DFT, which in a few left the potential's cell as it was.", "In our tests the cohesive energies of 22 transition metals missed by 0.4 eV per atom on average, and a compound carries its elements' errors in proportion.", "The states at the Fermi level are averaged over about 0.1 eV.", "A label such as Ni1 counts that element's sites, in the structure's order.", "The formation energy is relative to ferromagnetic fcc Co (lower in r²SCAN than its usual form) and ferromagnetic fcc Ni.", "r²SCAN puts the magnetic metals Cr, Fe and Co too low in energy beside many of their compounds, so one that has been made can seem unstable, most of all where that element is among its competing phases. In our tests, the formation energies of CoSb, Co₂P, Zr₂Co, HfCo₂, FeGe, FeSi and Cr₃Si lay about 0.1 to 0.2 eV per atom above measured ones, but those of Pt's alloys with Cr or Fe (CrPt₃, FePt, FePt₃ and Fe₃Pt) lay about as far below.", "r²SCAN can give a metal moments that are too large, or that the real one lacks, and can choose the wrong order."], "structure": {"cell": {"a": 9.201, "b": 2.422, "c": 6.778, "beta": 121.79}, "sites": [["Co", "4i", 0.13, 0, 0.1684], ["Ni", "4i", 0.1338, 0, 0.5169], ["Ni", "4i", 0.3859, 0, 0.1615]], "relaxed_in": "r²SCAN", "before_relaxation": {"source": "a calculated one from the Alexandria database", "space_group": "C2/m", "cell": {"a": 9.243, "b": 2.455, "c": 6.818, "beta": 121.21}, "sites": [["Co", "4i", 0.13, 0, 0.1671], ["Ni", "4i", 0.1368, 0, 0.521], ["Ni", "4i", 0.3891, 0, 0.1622]]}}, "values": {"formation_energy_eV_per_atom": 0.071, "energy_above_hull_meV_per_atom": 88, "cohesive_energy_eV_per_atom": 4.61, "band_gap_eV": 0.0, "states_at_fermi_level_per_eV_per_atom": 1.19, "unenhanced_sommerfeld_coefficient_mJ_per_K2_per_mol_of_atoms": 2.8, "density_g_per_cm3": 9.12, "volume_Å3_per_atom": 10.7, "magnetic_order": "ferromagnetic", "kind_of_order_is_decided_in_this_method": true, "net_moment_μB_per_formula_unit": 3.28, "dimensions_of_bonding": 3, "is_polar": false, "nearest_neighbours_Å": {"Co–Co": 2.28, "Co–Ni": 2.34}, "neighbours": {"Co": "3 Co (1 at 2.28 and 2 at 2.42 Å) and 8 Ni at 2.34 to 2.53 Å", "Ni1": "3 Co (1 at 2.34 and 2 at 2.42 Å) and 9 Ni at 2.35 to 2.59 Å [anticuboctahedron]", "Ni2": "5 Co (1 at 2.38, 2 at 2.48 and 2 at 2.53 Å) and 8 Ni at 2.42 to 2.60 Å"}, "lowest_mixture_of_other_formulas": [{"formula": "CoNi", "space_group": "Pmma", "share_of_atoms": 0.571, "formation_energy_eV_per_atom": -0.024, "structure_is_from": "our own calculations"}, {"formula": "CoNi8", "space_group": "I4/mmm", "share_of_atoms": 0.429, "formation_energy_eV_per_atom": -0.007, "structure_is_from": "Alexandria"}], "energy_above_that_mixture_meV_per_atom": 88}, "notes_on_the_results": {"notes": ["Another structure of this formula, one from Alexandria in space group Immm, lies 83 meV per atom below the crystal. That structure has a formation energy of −0.011 eV per atom and 10.6 Å³ per atom, and is listed with 3 atoms in its primitive cell. On its own mesh of k-points, that structure's gap is zero in r²SCAN."]}, "run_times": {"relaxation_and_ground_state": ["The learned potential PET-OMat, first guess at the structure, which DFT may not use (6 atoms): 8 s on 4 vCPUs (AMD EPYC).", "r²SCAN single point, 12 runs (6 atoms): from 12 s (480 k-points, light settings) to 58 s (480 k-points, spin-polarised, light settings) on 4 vCPUs (Intel Xeon), summing to 7.2 min.", "r²SCAN single point, 28 runs (spin-polarised): from 6 s (12 atoms, 270 k-points, light settings) to 55 s (12 atoms, 900 k-points) on 16 vCPUs, summing to 7.6 min.", "r²SCAN relaxation, 4 runs (spin-polarised): from 23 s (6 atoms, 640 k-points, 6 steps) to 69 s (12 atoms, 300 k-points, 6 steps) on 16 vCPUs (Intel Xeon), summing to 2.5 min.", "r²SCAN single point with band energies, 2 runs (6 atoms, 1,323 k-points, bands at 442 k-points, spin-polarised): 19 to 36 s each on 16 vCPUs (Intel Xeon).", "Together these used 3.4 vCPU-hours."]}}